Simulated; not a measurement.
{"formula": "TaNb14W", "space_group": "Cmmm", "property": "orbital make-up of the electronic states", "method": {"name": "r²SCAN, with Löwdin's projections of the states", "program": "our DFT code", "known_error": "In our tests on 61 crystals, our DFT code and VASP agreed within 0.05 eV on a centre and 1 point on a share nine times in ten, but another choice of orbitals often changes a share by 10 to 60% of itself, and typically moves a centre by 0.1 eV, or by 0.3 for an early metal's d and 0.7 for a metal's p."}, "notes": ["Our DFT code projects the states on free atoms' orbitals, made orthogonal by Löwdin's method, and our own script averages over energy, so counts and shares are approximate.", "A shell's centre is the mean energy of the middle 80% of its filled states, over all its element's atoms, and its marks are the means around their 10% and 90% points. Its count includes its share of the bonds, so a formally empty shell has one too.", "Energies are from the Fermi level, and states are counted down to −17 eV. A shell may have gaps between its marks, so its centre is a mean and needn't be a level. Weight in a distant band can pull a mark far out, and the centre too.", "Densities of states are of both spins, and are converged to about 5%, except beside narrow peaks and in dips. Those at the Fermi level are averaged over about 0.1 eV, so beside a steep edge they take in its tail.", "The rest of the states lies in shells that aren't named, such as most elements' outer s, or in no orbital, as between the atoms. Most metals' empty p shells aren't projected on, so their neighbours' counts and shares take in part of that weight.", "These states are calculated without spin–orbit coupling, which would split Ta 5d and W 5d."], "values": {"filled_shells": {"Ta 5d": {"electrons_per_atom": 3.9, "centre_eV": -1.72, "lower_mark_eV": -3.4, "upper_mark_eV": -0.3}, "Nb 4d": {"electrons_per_atom": 4.2, "centre_eV": -1.68, "lower_mark_eV": -3.3, "upper_mark_eV": -0.3}, "W 5d": {"electrons_per_atom": 4.9, "centre_eV": -1.88, "lower_mark_eV": -3.4, "upper_mark_eV": -0.5}}, "states_at_the_fermi_level_per_eV_per_atom": 1.28, "mean_states_per_eV_per_atom_in_ranges_from_the_fermi_level": {"−1.5 to 0 eV": 1.46, "−0.3 to 0 eV": 1.62, "0 to 0.3 eV": 1.1, "0 to 1.5 eV": 0.61}, "shares_at_the_fermi_level_percent": {"Nb 4d": 77, "Ta 5d": 6, "W 5d": 3, "the rest": 14}, "states_at_the_fermi_level_per_eV_per_atom_of_its_element": {"Ta 5d": 1.19, "Nb 4d": 1.12, "W 5d": 0.71}}, "structure": {"cell": {"a": 6.581, "b": 9.306, "c": 9.333}, "sites": [["Ta", "2a", 0, 0, 0], ["Nb", "2c", 0.5, 0, 0.5], ["Nb", "2d", 0, 0, 0.5], ["Nb", "4e", 0.25, 0.25, 0], ["Nb", "4f", 0.25, 0.25, 0.5], ["Nb", "8n", 0, 0.2484, 0.2486], ["Nb", "8o", 0.2541, 0, 0.2459], ["W", "2b", 0.5, 0, 0]], "relaxed_in": "r²SCAN", "starting_structure": "a calculated one from the Alexandria database"}, "ground_state": {"method": "r²SCAN", "program": "our DFT code", "energy_above_hull_meV_per_atom": 12, "magnetic_order": "none"}, "notes_on_the_results": {"notes": ["Within 1.5 eV of the Fermi level the density of states, per eV and atom and averaged over about 0.1 eV, is highest (1.96) at the lower end of that range. Within 1.5 eV of the Fermi level it is lowest (0.37) at +0.95 eV."]}, "run_times": {"this_property": ["Our DFT code, r²SCAN single point with density of states (16 atoms, 196 k-points, 1,008-point k-mesh for the density of states): 43 s on 16 vCPUs (AMD EPYC)."]}}